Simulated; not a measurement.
{"formula": "NaSmP2S6", "space_group": "P2_1/c", "property": "orbital make-up of the electronic states", "method": {"name": "r²SCAN, with Löwdin's projections of the states", "program": "our DFT code", "known_error": "In our tests on 61 crystals, our DFT code and VASP agreed within 0.05 eV on a centre and 1 point on a share nine times in ten, but another choice of orbitals often changes a share by 10 to 60% of itself, and typically moves a centre by 0.1 eV, or by 0.3 for an early metal's d and 0.7 for a metal's p."}, "notes": ["Our DFT code projects the states on free atoms' orbitals, made orthogonal by Löwdin's method, and our own script averages over energy, so counts and shares are approximate.", "A shell's centre is the mean energy of the middle 80% of its filled states, over all its element's atoms, and its marks are the means around their 10% and 90% points. Its count includes its share of the bonds, so a formally empty shell has one too.", "Energies are from the valence-band top, and states are counted down to −17 eV. A shell may have gaps between its marks, so its centre is a mean and needn't be a level. Weight in a distant band can pull a mark far out, and the centre too.", "The shares of the highest filled and the lowest empty state are means over any states that are degenerate with them. Those within 0.3 eV can differ, since a flatter band nearby can outweigh that state.", "The rest of the states lies in shells that aren't named, such as most elements' outer s, or in no orbital, as between the atoms. Most metals' empty p shells aren't projected on, so their neighbours' counts and shares take in part of that weight.", "The d shell of Sm is wide enough to take in part of the neighbours' states, so its weight in the filled states can be too high.", "The remaining notes are on the crystal's structure and ground state.", "Sm is calculated as trivalent, with its 4f electrons held in the core, so their moment and levels are left out. Its PAW file is pslibrary's, regenerated with an added f projector that was set by agreement with VASP.", "Sm's empty 4f level may really lie below the conduction band, and narrow the gap.", "The gap in r²SCAN is usually too narrow, unless a real 4f level lies inside it."], "values": {"filled_shells": {"Sm 5d": {"electrons_per_atom": 1.7, "centre_eV": null, "lower_mark_eV": null, "upper_mark_eV": -0.7}, "P 3p": {"electrons_per_atom": 2.9, "centre_eV": null, "lower_mark_eV": null, "upper_mark_eV": -2.6}, "S 3p": {"electrons_per_atom": 4.6, "centre_eV": -2.12, "lower_mark_eV": -5.5, "upper_mark_eV": -0.4}}, "shares_within_0.3_eV_of_the_valence_band_top_percent": {"S 3p": 91, "P 3p": 3, "Sm 5d": 2, "the rest": 4}, "shares_within_0.3_eV_of_the_conduction_band_bottom_percent": {"Sm 5d": 44, "S 3p": 22, "P 3p": 11, "the rest": 23}, "shares_of_the_highest_filled_state_percent": {"S 3p": 90, "P 3p": 4, "Sm 5d": 2, "the rest": 4}, "shares_of_the_lowest_empty_state_percent": {"Sm 5d": 48, "S 3p": 19, "P 3p": 10, "the rest": 22}}, "structure": {"cell": {"a": 11.722, "b": 7.356, "c": 11.123, "beta": 111.6}, "sites": [["Na", "4e", 0.1425, 0.1114, 0.3764], ["Sm", "4e", 0.3473, 0.611, 0.5898], ["P", "4e", 0.1926, 0.6147, 0.2456], ["P", "4e", 0.3243, 0.1031, 0.7484], ["S", "4e", 0.0869, 0.5056, 0.3316], ["S", "4e", 0.1215, 0.6991, 0.0607], ["S", "4e", 0.2189, 0.2037, 0.131], ["S", "4e", 0.3049, 0.6863, 0.8523], ["S", "4e", 0.4065, 0.1866, 0.9348], ["S", "4e", 0.4492, 0.5207, 0.1868]], "relaxed_in": "r²SCAN", "starting_structure": "a measured one from the Crystallography Open Database"}, "ground_state": {"method": "r²SCAN", "program": "our DFT code", "energy_above_hull_meV_per_atom": 0, "magnetic_order_without_4f_moments": "none"}, "notes_on_the_results": {"notes": ["Part of Sm 5d lies far down, among the s bands, which pull its lower mark down to −11.0 eV, and can pull its centre too, which comes out at −3.03 eV, so neither is given as a value.", "Part of P 3p lies far down, among the s bands, which pull its lower mark down to −12.8 eV, and can pull its centre too, which comes out at −6.98 eV, so neither is given as a value."]}, "run_times": {"this_property": ["Our DFT code, r²SCAN single point with density of states (40 atoms, 36 k-points, 240-point k-mesh for the density of states): 2.4 min on 16 vCPUs (AMD EPYC)."]}}